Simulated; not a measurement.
{"material": "amorphous SiO₂/largely crystalline HfO₂ with an oxide layer of 75% B and 25% Ag", "family": "dipole layers between amorphous silica and largely crystalline hafnia", "design": {"dopant": "Ag", "codopant": "B", "share": 75}, "added_cations_1e14_per_cm2": {"Ag": 1.81, "B": 5.44}, "method": "Learned potentials made this structure. NEP89 quenched the two films, and PET-MAD relaxed them, and then, with every mass set to 25 u, melted the middle of the stack at 5000 K, held it at 3200 K for 4.5 ps, cooled it to 1400 K in 9 ps and then to 100 K, and relaxed it. r²SCAN at 500 eV (PAW, Γ point, dipole correction) then relaxed it for up to 12 steps, towards 0.12 eV/Å. Atoms tagged 0 stayed where the potentials put them, and those tagged 2 moved as one body. The undoped stacks' and crystalline oxides' values were calculated beforehand in the DFT code, with the same PAW files. A threshold shift is the vacuum step of a blank, which is the same stack with a layer of HfO₂, less this stack's.", "check_against_measurements": "This method missed its check: for six elements, differences between mean shifts were 0.32 V off, where 0.25 was allowed and predicting no change gives 0.44. That supports a large change's direction, and not its size. The other quantities are unchecked. No measured shift was compared for Ag. No measured shift was compared for B.", "limits": "There is no silicon channel, gate metal or fixed charge, and the layer was put at the interface by hand. The potentials have no explicit long-range electrostatics. PET-MAD's energies favour large dipoles more than r²SCAN's do, so it probably exaggerates differences between layers. The slab's free faces can set its gap. The melt's height is fixed by an assumed volume for each oxide, which the added thickness mostly repeats.", "note": "This is one small glass. Its step scatters from glass to glass by 0.6 to 1.2 V, depending on the layer, so only the mean of many is a prediction. A state's shares are as the DFT code divides it among the atoms, and another division would give other shares.", "zero_of_the_shifts": "The blank only adds HfO₂ to HfO₂, which should shift nothing, yet its vacuum step lies 0.26 ± 0.05 V from that of the stack with no layer, for an unknown cause. So the zero of these shifts is unsure by about that much, and those from the blank were mostly more negative than the measured ones.", "threshold_shift_of_all_cells_V": {"mean": -0.613, "standard_error": 0.095, "cells": 127, "mean_from_the_stack_with_no_layer": -0.352}, "r2SCAN": {"vacuum_step_hafnia_less_silica_eV": -0.161, "slab_gap_eV": 3.303, "highest_filled_state_shares": {"O": 0.32, "Si": 0.0, "Hf": 0.01, "B": 0.02, "Ag": 0.64}, "lowest_empty_state_shares": {"O": 0.54, "Si": 0.12, "Hf": 0.0, "B": 0.01, "Ag": 0.33}, "threshold_shift_V": -1.529, "largest_force_left_eV_per_angstrom": 0.729, "dopants": {"Ag": {"effective_coordination_number": 3.08, "oxygen_bond_angstrom": 2.269, "share_of_its_oxygens_on_Si": 0.43, "share_of_its_oxygens_on_Hf": 0.43}, "B": {"effective_coordination_number": 2.72, "oxygen_bond_angstrom": 1.354, "share_of_its_oxygens_on_Si": 0.13, "share_of_its_oxygens_on_Hf": 0.67}}, "Si_O_Si_bridges": 47, "oxygens_on_one_Si": 2, "O_O_bonds": 0}, "structure_from_the_learned_potentials": {"cell_angstrom": [10.5, 10.5, 28.0], "elements": "O O O O O O O O O Si O O Si Si O Si Si Si O O O O O O O Si O O O O O Si O O O O O O O O O O Si Si Si O Si O O O Si O O O Si Si O O Si Si Si O Si O Si Si O O Si O Si Si O Hf O O O O O O O Hf Hf O O O Hf Hf O Hf O O O Hf Hf O Hf O O O Hf O O O O O O Hf O O O O Hf O O Hf O Hf Hf O O O O Hf O Hf O O O O O Hf O Hf Hf O Hf Hf O Hf O Hf O O B Ag O O B O O B O O B O O O B B Ag O", "tags": "100100010010101110101101110110001101111000110010000000101110111110110000222121121221112121122211111112121211212221111122122112111222221221222122111111111111111111", "positions_angstrom": [[3.02, 2.38, 10.066], [7.977, 2.748, 6.654], [0.426, 9.484, 7.236], [8.228, 8.352, 15.235], [2.584, 2.646, 5.526], [4.185, 0.449, 5.987], [9.515, 9.741, 5.049], [1.631, 5.764, 9.648], [2.039, 4.202, 7.552], [7.746, 1.691, 7.849], [10.328, 10.342, 12.0], [6.371, 1.012, 7.392], [2.255, 1.153, 9.3], [0.568, 9.525, 5.61], [6.059, 4.565, 12.913], [5.319, 5.1, 9.423], [1.81, 5.75, 11.254], [9.56, 9.828, 8.024], [5.555, 0.479, 9.994], [1.297, 8.131, 5.112], [8.714, 6.052, 9.926], [3.096, 10.273, 9.511], [8.597, 4.931, 5.412], [8.936, 8.153, 11.648], [7.562, 2.097, 9.418], [2.813, 2.789, 11.644], [0.085, 3.268, 6.024], [8.174, 5.879, 12.401], [5.678, 6.359, 10.344], [8.351, 9.051, 7.268], [9.152, 0.88, 7.854], [5.559, 10.349, 6.645], [4.149, 2.836, 12.541], [0.306, 6.261, 11.714], [2.138, 6.81, 7.288], [0.78, 1.241, 10.082], [9.701, 9.381, 9.552], [6.652, 2.274, 11.758], [2.046, 4.221, 11.741], [9.245, 4.48, 7.996], [2.243, 1.184, 7.678], [7.773, 6.522, 7.363], [9.234, 6.594, 11.396], [4.702, 7.218, 11.331], [9.147, 3.828, 6.488], [1.614, 5.299, 5.229], [5.513, 3.419, 11.946], [8.038, 7.598, 5.026], [1.598, 0.23, 5.276], [6.657, 4.666, 8.623], [1.607, 3.85, 6.034], [4.051, 5.562, 8.546], [10.165, 6.702, 6.392], [6.602, 9.758, 5.505], [6.868, 1.166, 10.586], [1.216, 6.734, 5.953], [1.985, 1.577, 12.342], [5.638, 7.178, 12.679], [4.635, 9.759, 9.42], [2.69, 1.112, 6.109], [6.709, 6.021, 13.15], [3.187, 6.612, 11.568], [9.221, 9.62, 11.073], [4.672, 8.623, 10.561], [0.517, 1.277, 11.749], [8.066, 5.465, 8.544], [5.065, 3.906, 10.467], [7.882, 0.03, 11.108], [8.619, 6.443, 5.99], [5.19, 9.317, 7.877], [2.451, 5.576, 8.3], [8.099, 9.102, 5.656], [5.429, 3.808, 21.156], [3.959, 7.308, 22.544], [2.663, 2.062, 22.919], [4.511, 3.48, 18.262], [5.106, 9.058, 22.969], [6.576, 5.463, 19.373], [9.097, 5.571, 18.771], [7.958, 3.81, 20.966], [0.702, 8.65, 14.985], [6.545, 5.558, 21.447], [1.295, 2.061, 21.444], [1.836, 2.142, 19.257], [0.709, 7.011, 17.235], [6.359, 7.235, 17.498], [1.296, 9.06, 21.441], [0.284, 5.176, 16.039], [10.357, 2.058, 22.97], [2.608, 0.187, 18.786], [9.092, 6.415, 15.972], [2.664, 9.063, 22.916], [2.662, 5.564, 22.918], [3.959, 0.308, 22.546], [8.425, 3.708, 18.716], [2.142, 4.277, 16.838], [2.657, 3.997, 18.843], [5.021, 9.013, 15.812], [10.493, 1.899, 14.832], [6.969, 3.813, 17.295], [5.473, 9.207, 17.795], [2.709, 7.31, 20.959], [1.364, 9.099, 19.3], [5.104, 5.558, 22.969], [1.732, 0.632, 17.085], [7.913, 5.561, 22.923], [6.925, 2.029, 19.294], [5.787, 2.064, 17.612], [0.179, 3.811, 21.157], [6.776, 9.094, 19.368], [0.18, 7.31, 21.156], [10.357, 9.06, 22.969], [9.21, 7.31, 22.549], [9.516, 10.467, 16.855], [9.402, 1.81, 18.645], [5.424, 5.349, 17.583], [4.237, 5.202, 15.934], [9.904, 8.46, 16.511], [3.958, 3.807, 22.547], [7.959, 0.31, 20.964], [9.072, 8.625, 18.404], [7.915, 2.062, 22.924], [7.96, 7.309, 20.965], [0.084, 1.64, 16.837], [1.45, 5.542, 19.376], [6.546, 2.06, 21.449], [6.878, 0.242, 17.314], [10.013, 3.66, 17.123], [4.473, 0.616, 18.148], [2.709, 0.31, 20.96], [5.431, 0.31, 21.157], [9.212, 0.308, 22.548], [0.18, 0.31, 21.153], [1.294, 5.561, 21.443], [2.237, 7.331, 18.617], [5.106, 2.059, 22.974], [6.547, 9.059, 21.446], [8.298, 0.099, 18.708], [5.433, 7.309, 21.156], [9.209, 3.809, 22.55], [7.914, 9.062, 22.922], [7.869, 7.067, 18.929], [2.706, 3.81, 20.962], [10.356, 5.56, 22.971], [1.996, 8.487, 15.119], [6.846, 9.557, 14.17], [3.077, 8.78, 14.279], [10.126, 2.468, 12.494], [2.894, 5.057, 15.863], [5.429, 0.529, 13.546], [2.748, 8.213, 16.326], [10.288, 2.895, 13.948], [7.054, 6.298, 14.691], [3.77, 8.786, 18.677], [3.802, 8.672, 15.464], [2.014, 5.64, 15.011], [5.26, 2.016, 15.572], [10.222, 4.194, 14.273], [8.078, 6.999, 15.267], [5.303, 1.273, 14.563], [8.766, 3.664, 11.182], [3.765, 5.94, 18.512]]}, "structure_after_r2SCAN": {"cell_angstrom": [10.5, 10.5, 28.0], "elements": "O O O O O O O O O Si O O Si Si O Si Si Si O O O O O O O Si O O O O O Si O O O O O O O O O O Si Si Si O Si O O O Si O O O Si Si O O Si Si Si O Si O Si Si O O Si O Si Si O Hf O O O O O O O Hf Hf O O O Hf Hf O Hf O O O Hf Hf O Hf O O O Hf O O O O O O Hf O O O O Hf O O Hf O Hf Hf O O O O Hf O Hf O O O O O Hf O Hf Hf O Hf Hf O Hf O Hf O O B Ag O O B O O B O O B O O O B B Ag O", "tags": "100100010010101110101101110110001101111000110010000000101110111110110000222121121221112121122211111112121211212221111122122112111222221221222122111111111111111111", "positions_angstrom": [[2.949, 2.366, 10.04], [7.977, 2.748, 6.654], [0.426, 9.484, 7.236], [8.367, 7.916, 15.105], [2.584, 2.646, 5.526], [4.185, 0.449, 5.987], [9.515, 9.741, 5.049], [1.6, 5.708, 9.636], [2.039, 4.202, 7.552], [7.746, 1.691, 7.849], [10.521, 10.013, 11.941], [6.371, 1.012, 7.392], [2.255, 1.101, 9.292], [0.568, 9.525, 5.61], [5.98, 4.497, 12.788], [5.307, 5.045, 9.415], [1.745, 5.658, 11.246], [9.56, 9.828, 8.024], [5.68, 0.32, 10.027], [1.297, 8.131, 5.112], [8.7, 6.098, 9.881], [3.159, 10.275, 9.503], [8.597, 4.931, 5.412], [8.831, 8.092, 11.621], [7.546, 2.071, 9.41], [2.751, 2.714, 11.63], [0.085, 3.268, 6.024], [8.095, 5.84, 12.342], [5.641, 6.248, 10.412], [8.351, 9.051, 7.268], [9.152, 0.88, 7.854], [5.559, 10.349, 6.645], [4.119, 2.722, 12.477], [0.245, 6.186, 11.7], [2.138, 6.81, 7.288], [0.788, 1.078, 10.069], [9.684, 9.281, 9.514], [6.631, 2.196, 11.766], [1.952, 4.124, 11.734], [9.245, 4.48, 7.996], [2.243, 1.184, 7.678], [7.773, 6.522, 7.363], [9.186, 6.55, 11.362], [4.629, 7.14, 11.336], [9.147, 3.828, 6.488], [1.614, 5.299, 5.229], [5.462, 3.316, 11.857], [8.038, 7.598, 5.026], [1.598, 0.23, 5.276], [6.657, 4.666, 8.623], [1.607, 3.85, 6.034], [4.051, 5.562, 8.546], [10.165, 6.702, 6.392], [6.602, 9.758, 5.505], [6.947, 1.113, 10.592], [1.216, 6.734, 5.953], [2.012, 1.44, 12.31], [5.558, 7.117, 12.687], [4.669, 9.703, 9.432], [2.69, 1.112, 6.109], [6.618, 5.938, 13.085], [3.139, 6.484, 11.546], [9.27, 9.515, 11.054], [4.598, 8.498, 10.494], [0.573, 1.01, 11.736], [8.066, 5.465, 8.544], [5.042, 3.775, 10.365], [8.072, 0.094, 11.131], [8.619, 6.443, 5.99], [5.19, 9.317, 7.877], [2.451, 5.576, 8.3], [8.099, 9.102, 5.656], [5.104, 2.952, 20.728], [3.634, 6.453, 22.115], [2.339, 1.206, 22.49], [4.282, 2.648, 17.809], [4.781, 8.203, 22.54], [6.398, 4.614, 18.906], [8.911, 4.802, 18.611], [7.634, 2.954, 20.538], [0.578, 7.848, 14.654], [6.221, 4.703, 21.018], [0.97, 1.206, 21.015], [1.51, 1.278, 18.539], [0.638, 6.389, 16.987], [6.073, 6.446, 17.107], [0.971, 8.205, 21.013], [-0.001, 4.597, 16.02], [10.032, 1.203, 22.542], [2.383, -0.731, 18.37], [8.774, 5.939, 16.203], [2.34, 8.208, 22.488], [2.338, 4.709, 22.489], [3.634, -0.547, 22.118], [8.101, 3.004, 18.406], [1.855, 3.506, 16.511], [2.484, 3.199, 18.44], [4.926, 8.359, 15.264], [10.555, 1.416, 14.879], [6.713, 3.001, 16.853], [5.23, 8.396, 17.299], [2.384, 6.455, 20.53], [1.132, 8.217, 18.938], [4.779, 4.702, 22.54], [1.127, -0.774, 16.811], [7.588, 4.706, 22.494], [6.563, 1.163, 18.858], [5.516, 1.238, 17.108], [-0.146, 2.955, 20.728], [6.48, 8.294, 18.922], [-0.145, 6.455, 20.727], [10.032, 8.204, 22.54], [8.885, 6.454, 22.12], [9.16, 10.027, 16.612], [9.118, 1.13, 18.538], [5.226, 4.524, 17.139], [3.93, 4.412, 15.554], [10.057, 8.147, 16.407], [3.633, 2.952, 22.118], [7.634, -0.546, 20.536], [8.882, 8.004, 18.143], [7.59, 1.206, 22.495], [7.636, 6.453, 20.536], [-0.047, 1.018, 16.892], [1.212, 4.684, 18.959], [6.222, 1.205, 21.02], [6.577, -0.56, 16.878], [9.75, 2.988, 16.994], [4.108, -0.191, 17.509], [2.384, -0.545, 20.532], [5.106, -0.545, 20.728], [8.887, -0.547, 22.119], [-0.145, -0.546, 20.724], [0.969, 4.706, 21.014], [2.116, 6.478, 18.366], [4.781, 1.203, 22.545], [6.222, 8.204, 21.018], [7.954, -0.584, 18.365], [5.108, 6.453, 20.727], [8.884, 2.954, 22.122], [7.59, 8.207, 22.493], [7.729, 6.326, 18.434], [2.382, 2.955, 20.534], [10.031, 4.705, 22.543], [1.888, 7.772, 14.686], [7.053, 9.194, 14.012], [2.89, 8.258, 13.803], [10.074, 2.012, 12.561], [2.582, 4.304, 15.516], [5.545, -0.081, 12.995], [2.755, 7.39, 15.774], [10.171, 2.355, 14.013], [6.981, 6.001, 14.633], [3.57, 7.986, 18.324], [3.705, 8.01, 14.913], [1.651, 4.931, 14.764], [5.035, 1.274, 15.06], [9.8, 3.624, 14.296], [8.01, 6.625, 15.293], [5.25, 0.582, 14.02], [8.667, 3.666, 12.095], [3.596, 5.052, 18.194]]}, "run_times": ["melt and quench of 2 cells with the learned potential PET-MAD, 64 runs (162 atoms): 2,825 to 5,617 s each on 4 vCPUs (AMD EPYC, Intel Xeon).", "r²SCAN relaxation, 127 runs (162 atoms): 125 to 1,172 s each on 16 vCPUs (AMD EPYC, Intel Xeon).", "HSE06 single point, 4 runs (162 atoms): 470 to 717 s each on 16 vCPUs (AMD EPYC, Intel Xeon)."]}